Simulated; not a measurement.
{"reaction": "Zn(OEt)2 → ZnH(OEt) + MeCHO", "what": "β-Hydride elimination from OEt in diethoxozinc, in the gas", "ligands": {"OEt": "ethoxo"}, "about": "Each species is calculated as one uncharged molecule in vacuum, in its lowest form found, whatever its form in a real solid, liquid or vapour. Molecules are chosen to fill series, and some have never been made.", "series": ["β-Hydride elimination from OEt in M(OEt)2, in the gas", "β-Hydride elimination from X in ZnX2, in the gas", "β-Hydride elimination from OEt in Zn(OEt)Z, in the gas"], "method": {"program": "The DFT code, in Gaussian basis sets, with all electrons and scalar relativity (X2C).", "structures": "Shapes, conformers and spins were searched with the learned potential OrbMol-v2. The lowest few of each spin were then relaxed in PBE0-D3(BJ), which also gave the harmonic vibrations. That used x2c-TZVPPall on C and H, and the energies' basis on other atoms.", "energies": "Single points on those structures, each with a search for lower electronic states, in x2c-TZVPPall (quadruple zeta from K on) with added diffuse functions, and with no counterpoise correction. Open shells are unrestricted, and so is a singlet where that lowers it. Each species has the spin that is lowest in ωB97M-V, which is the main method. ωB97M(2) is a double hybrid.", "CCSD(T)": "On restricted Hartree–Fock orbitals, in x2c-TZVPPall, plus MP2's change on going to x2c-QZVPPall with added diffuse functions. Hf to Hg instead have cc-pwCVTZ-PP and cc-pwCVQZ-PP, with core potentials. The valence is correlated, with any shells just under it, and the rest is frozen. It isn't extrapolated to a complete basis.", "thermal_terms": "An ideal gas at 1 bar, of rigid rotors with PBE0-D3(BJ)'s unscaled harmonic vibrations. The entropy of modes under about 100 cm⁻¹ is damped by Grimme's formula. Only one conformer counts, so entropies and free energies of floppy molecules are rough. All the methods share these terms, and the spin–orbit shift.", "charges_and_bond_orders": "Intrinsic charges and spin populations come from the DFT code's own form of intrinsic atomic orbitals, and bond orders are Wiberg–Mayer indices in similar orbitals.", "spin_orbit_coupling": "Only degenerate radicals' first-order lowering is counted, from their PBE0 orbitals, or for a free atom from the DFT code's built-in PBE atom."}, "check_against_measurements": "This kind of step is unchecked, as the check had no such case. On 16 measured enthalpies of reductive elimination (of H2, CH4, SiH4 or a halogen, mostly from groups 13 and 14), ωB97M-V is off by a mean of 11 kJ/mol (3.7%), and passes the marks that were set beforehand.", "check_of_the_search": "Of 139 random reactions that were searched again, with 2.5 times the effort and other random starts, 0 of 263 species and 2 of 32 saddles came out over 4 kJ/mol lower. The largest fall in a barrier was 41 kJ/mol (13%). The reaction enthalpies moved by a mean of 0.1 kJ/mol (0.04%). That leaves out 1 whose repeat hadn't ended.", "products_less_reactants": {"enthalpy_at_298_K_kJ_per_mol": {"ωB97M-V": 75.3, "PBE0-D3(BJ)": 85.1, "r²SCAN-D4": 82.5, "ωB97M(2)": 80.5, "CCSD(T)": 87.0}, "agreement": "The 5 values agree on its sign. They span 12 kJ/mol, or 16% of ωB97M-V's.", "its_parts_kJ_per_mol": {"ωB97M-V electronic energy": 94.6, "spin–orbit shift": 0.0, "PBE0-D3(BJ) zero-point energy": -20.8, "heating to 298 K": 1.5}, "PBE0-D3(BJ)_entropy_at_298_K_J_per_mol_K": 174, "ωB97M-V_Gibbs_energy_at_1_bar_kJ_per_mol": {"298 K": 23, "500 K": -14, "700 K": -52}, "D3(BJ)_dispersion's_part_of_PBE0's_value_kJ_per_mol": 7.9}, "barrier": {"path": "One step, in the reactant's spin, in which a hydrogen moves from the ligand's β carbon to the centre, through a four-membered ring. No other mechanism was searched, and one may be faster.", "search": "It's the lowest found in 32 tries with the learned potential OrbMol-v2, refined in PBE0-D3(BJ). Only the potential's own saddle, which lies close by, was followed downhill to both sides.", "check_against_measurements": "This reaction counts as unchecked, as the check had too few cases like it. A check on 9 measured activation energies (of β-hydride elimination from alkyls of B, Al and Ga, and of the decay of SiH4, Si2H6 and GeH4) missed its marks, as only 5 gave a saddle in PBE0. With ωB97M-V added for such saddles, 9 of the same cases give one, and ωB97M-V is off by a mean of 10 kJ/mol (6.3%), and most on Si2H6, whose saddle lies under its products. Its changes between like molecules are 83% off, and too few are clear for a verdict.", "from_the_separate_reactants_to_the_saddle_without_tunnelling": {"enthalpy_at_298_K_kJ_per_mol": {"ωB97M-V": 142.7, "PBE0-D3(BJ)": 139.9, "r²SCAN-D4": 131.2, "ωB97M(2)": 146.1, "CCSD(T)": 142.3}, "agreement": "The 5 values agree on its sign. They span 15 kJ/mol, or 10% of ωB97M-V's.", "its_parts_kJ_per_mol": {"ωB97M-V electronic energy": 159.3, "spin–orbit shift": 0.0, "PBE0-D3(BJ) zero-point energy": -15.5, "heating to 298 K": -1.1}, "PBE0-D3(BJ)_entropy_at_298_K_J_per_mol_K": -8, "ωB97M-V_Gibbs_energy_at_1_bar_kJ_per_mol": {"298 K": 145, "500 K": 146, "700 K": 146}, "D3(BJ)_dispersion's_part_of_PBE0's_value_kJ_per_mol": -0.2}, "saddle_in_PBE0-D3(BJ)": {"imaginary_wavenumber_cm⁻¹": 588, "breaking": [{"bond": "C–H", "length_Å": 1.625, "order": 0.43}, {"bond": "Zn–O", "length_Å": 2.017, "order": 0.11}], "forming": [{"bond": "Zn–H", "length_Å": 1.631, "order": 0.23}], "moving_hydrogen's_intrinsic_charge_e": -0.34, "centre's_intrinsic_charge_e": 1.46, "atoms_Å": "Zn 0.000 0.000 0.000; C 2.757 -1.588 -0.784; C 1.341 -1.755 -0.319; O 0.370 -1.617 -1.147; H 3.003 -2.486 -1.359; H 2.857 -0.726 -1.442; H 3.450 -1.508 0.053; H 1.333 -0.545 0.765; H 1.225 -2.480 0.501; C -1.477 1.323 -2.519; C -2.167 1.250 -1.172; O -1.271 1.237 -0.089; H -0.862 0.433 -2.687; H -2.206 1.380 -3.331; H -0.835 2.205 -2.570; H -2.830 0.374 -1.149; H -2.807 2.131 -1.041"}}, "rates": {"method": "Transition-state theory for this one path, with no tunnelling or recrossing. It's capped where the step or its reverse would outrun the collisions of hard spheres 5 Å across. It's the forward rate alone, in the high-pressure limit, so a small molecule at a reactor's pressure can be far slower, and a surface far faster. The rates aren't checked against measurements, and an error of 10 kJ/mol changes one 8-fold at 300 °C. The methods share their entropies, whose error can be tenfold too, and isn't in the spread.", "200 °C": {"log10_of_the_rate_per_s": {"ωB97M-V": -3.1, "PBE0-D3(BJ)": -2.8, "r²SCAN-D4": -1.8, "ωB97M(2)": -3.5, "CCSD(T)": -3.1}, "spread_across_methods_in_powers_of_ten": 1.7, "in_ωB97M-V": {"set_by": "the saddle", "ΔH_kJ_per_mol": 143, "log10_of_the_prefactor_of_exp(−ΔH/RT)_per_s": 12.7}}, "300 °C": {"log10_of_the_rate_per_s": {"ωB97M-V": -0.2, "PBE0-D3(BJ)": 0.0, "r²SCAN-D4": 0.8, "ωB97M(2)": -0.5, "CCSD(T)": -0.2}, "spread_across_methods_in_powers_of_ten": 1.4, "in_ωB97M-V": {"set_by": "the saddle", "ΔH_kJ_per_mol": 143, "log10_of_the_prefactor_of_exp(−ΔH/RT)_per_s": 12.8}}, "400 °C": {"log10_of_the_rate_per_s": {"ωB97M-V": 1.8, "PBE0-D3(BJ)": 2.0, "r²SCAN-D4": 2.7, "ωB97M(2)": 1.5, "CCSD(T)": 1.8}, "spread_across_methods_in_powers_of_ten": 1.2, "in_ωB97M-V": {"set_by": "the saddle", "ΔH_kJ_per_mol": 143, "log10_of_the_prefactor_of_exp(−ΔH/RT)_per_s": 12.9}}}, "species": [{"species": "Zn(OEt)2", "name": "diethoxozinc", "formula": "C4H10O2Zn", "spin": "singlet", "starts_relaxed": {"by the learned potential": 36, "by DFT, until clearly higher": 3}, "in_PBE0-D3(BJ)": {"bonds_to_the_centre": [{"ligand": "OEt", "count": 2, "distances_Å": {"Zn–O": 1.757}, "bond_order": 0.48, "relaxed_force_constant_N_per_m": 357, "ligand's_intrinsic_charge_e": -0.71}], "angles_degrees": {"O–Zn–O": [174]}, "centre's_charge_e": {"intrinsic": 1.42, "Bader": 1.22}, "dipole_moment_D": 1.78, "highest_filled_level_eV": -7.35, "orbital_gap_eV": 6.69, "zero_point_energy_kJ_per_mol": 366.5, "entropy_at_298_K_J_per_mol_K": 418, "strongest_harmonic_infrared_bands_[cm⁻¹,km/mol]": [[1161, 296], [1173, 72], [2989, 187], [3031, 80], [3093, 90]], "atoms_Å": "Zn 0.000 0.000 0.000; C 2.891 -0.683 -0.838; C 2.321 -1.507 0.297; O 0.924 -1.439 0.401; H 2.454 -0.987 -1.793; H 2.685 0.383 -0.688; H 3.975 -0.797 -0.907; H 2.787 -1.196 1.243; H 2.586 -2.561 0.147; C -0.637 1.438 -2.656; C -1.550 1.766 -1.493; O -1.026 1.405 -0.243; H -0.476 0.356 -2.733; H -1.066 1.770 -3.605; H 0.335 1.923 -2.533; H -2.524 1.283 -1.649; H -1.734 2.847 -1.471"}}, {"species": "ZnH(OEt)", "name": "ethoxohydridozinc", "formula": "C2H6OZn", "spin": "singlet", "starts_relaxed": {"by the learned potential": 32, "by DFT, until clearly higher": 3}, "in_PBE0-D3(BJ)": {"bonds_to_the_centre": [{"ligand": "H", "count": 1, "distances_Å": {"Zn–H": 1.495}, "bond_order": 0.68, "relaxed_force_constant_N_per_m": 244, "ligand's_intrinsic_charge_e": -0.44}, {"ligand": "OEt", "count": 1, "distances_Å": {"Zn–O": 1.762}, "bond_order": 0.38, "relaxed_force_constant_N_per_m": 345, "ligand's_intrinsic_charge_e": -0.76}], "angles_degrees": {"H–Zn–O": [175]}, "centre's_charge_e": {"intrinsic": 1.2, "Bader": 0.94}, "dipole_moment_D": 1.18, "highest_filled_level_eV": -7.25, "orbital_gap_eV": 6.89, "zero_point_energy_kJ_per_mol": 199.9, "entropy_at_298_K_J_per_mol_K": 330, "strongest_harmonic_infrared_bands_[cm⁻¹,km/mol]": [[484, 61], [513, 68], [1185, 206], [2043, 90], [2990, 91]], "atoms_Å": "Zn 0.000 0.000 0.000; H -0.856 -1.209 -0.200; C 1.390 1.969 -1.942; C 1.603 2.298 -0.479; O 0.997 1.396 0.400; H 1.884 2.696 -2.592; H 1.797 0.981 -2.180; H 0.323 1.975 -2.188; H 2.681 2.326 -0.271; H 1.219 3.307 -0.278"}}, {"species": "MeCHO", "name": "acetaldehyde", "formula": "C2H4O", "smiles": "CC=O", "spin": "singlet"}], "run_times": ["search over shapes, conformers and spins, with the learned potential OrbMol-v2, 3 runs (7 to 17 atoms): 18 to 85 s each on 4 vCPUs (AMD EPYC).", "PBE0-D3(BJ) relaxations and vibrations, in the DFT code (17 atoms): 247 s on 8 vCPUs (AMD EPYC).", "single points in four functionals, with PBE0's charges and bond orders, in the DFT code, 2 runs (17 atoms): 88 to 104 s each on 8 vCPUs (AMD EPYC).", "PBE0-D3(BJ) relaxations and vibrations, in the DFT code, 2 runs (7 to 10 atoms): 23 to 170 s each on 4 vCPUs (AMD EPYC).", "single points in four functionals, with PBE0's charges and bond orders, in the DFT code, 2 runs (7 to 10 atoms): 18 to 96 s each on 4 vCPUs (AMD EPYC).", "CCSD(T) in a triple-zeta basis, and MP2 in a quadruple-zeta one, in the DFT code, 2 runs (17 atoms): 381 to 390 s each on 16 vCPUs (AMD EPYC).", "CCSD(T) in a triple-zeta basis, and MP2 in a quadruple-zeta one, in the DFT code (10 atoms): 65 s on 8 vCPUs (AMD EPYC).", "CCSD(T) in a triple-zeta basis, and MP2 in a quadruple-zeta one, in the DFT code (7 atoms): 10 s on 4 vCPUs (AMD EPYC).", "search for the saddle point, with the learned potential OrbMol-v2 (17 atoms): 454 s on 4 vCPUs (AMD EPYC).", "PBE0-D3(BJ) saddle search and vibrations, in the DFT code (17 atoms): 96 s on 8 vCPUs (AMD EPYC)."]}